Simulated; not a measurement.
{"formula": "LaBi3O4I4", "space_group": "Amm2", "property": "spin–orbit splittings at the band edges", "method": {"name": "r²SCAN with spin–orbit coupling", "program": "dft", "known_error": "In our tests on 11 semiconductors with no atom heavier than tellurium, r²SCAN's split-off energies were typically 5% under the measured ones (in Carrier and Wei, arXiv:cond-mat/0403409), while its gaps are usually too narrow, and its spin splittings have had only one test against measurement (Sakano et al., arXiv:1205.3005)."}, "notes": ["The bands, and so the gap, were made self-consistent with spin–orbit coupling, with no atom moved.", "Coordinates of k are in the reciprocal axes of the conventional cell.", "The remaining notes are on the crystal's structure and ground state.", "Without spin–orbit coupling, a wide gap in r²SCAN+rVV10 of an oxide of Bi is typically within about 10% of the measured edge of absorption.", "With spin–orbit coupling a gap in r²SCAN+rVV10 is usually too narrow, so it needn't be nearer the real one than the gap without."], "values": {"r²SCAN_gap_without_the_coupling_eV": 2.07, "r²SCAN_gap_with_the_coupling_eV": 1.55, "valence_top_at": "near k = (0.5, 0.02, 0.98)", "conduction_bottom_at": "near k = (0.01, 0.01, 0.99)", "valence_spin_splitting_meV": 15, "valence_spin_splitting_coefficient_α_eV_Å": 0.46, "conduction_spin_splitting_meV": 26, "conduction_spin_splitting_coefficient_α_eV_Å": 0.72}, "structure": {"cell": {"a": 4.035, "b": 8.05, "c": 18.473}, "sites": [["La", "2a", 0, 0, 0], ["Bi", "2a", 0, 0, 0.4934], ["Bi", "4e", 0.5, 0.2505, 0.3654], ["O", "2b", 0.5, 0, 0.431], ["O", "2b", 0.5, 0, 0.9304], ["O", "4d", 0, 0.2418, 0.4301], ["I", "2a", 0, 0, 0.2657], ["I", "2a", 0, 0, 0.7665], ["I", "4e", 0.5, 0.2491, 0.098]], "relaxed_in": "r²SCAN+rVV10", "starting_structure": "a calculated one, made by putting other elements into a structure from the Materials Project or the Crystallography Open Database and relaxing it with the learned potential PET-OMat"}, "ground_state": {"method": "r²SCAN+rVV10", "program": "dft", "energy_above_hull_meV_per_atom": 5, "magnetic_order": "none"}, "notes_on_the_results": {"notes": ["Without the coupling, the valence edge at the zone-boundary point k = (0.5, 0, 0) has three levels within 589 meV. With it, the second pair of levels there lies 225 meV lower than the first, and the third 701 meV lower. The closest fit to one threefold level has a split-off energy of 359 meV. That doesn't count as a value, since levels so far apart may be unrelated, and fit by chance.", "Without the coupling, the conduction edge isn't a threefold level that lies clear of the other bands, so it gets no split-off energy.", "Spins at the valence edge: the band's two branches lie 15 meV apart. The edge lies 0.018 Å⁻¹ from the zone-boundary point k = (0.5, 0, 1), where time reversal makes them meet, and 4.4 meV higher than the band there. Near that point they part by 2αk, with a linear coefficient α of 0.46 eV Å along [0 1 0], 0.10 along [1 0 0], and next to nothing at right angles to both. The spins keep mostly to one axis, along [1 0 0]. Their component along it makes up 97% of their squared length, with each direction of k weighted by its splitting squared. Rashba's pattern makes up 68% of the spins' squared length, with the same weights.", "Spins at the conduction edge: the band's two branches lie 26 meV apart. The edge lies 0.018 Å⁻¹ from the zone-boundary point k = (0, 0, 1), where time reversal makes them meet, and 7.1 meV lower than the band there. Near that point they part by 2αk, with a linear coefficient α of 0.72 eV Å along [1 0 0], 0.66 along [0 1 0], and next to nothing at right angles to both. The spins circle round the point at right angles to k, in Rashba's pattern. Their component along any one axis makes up at most 55% of their squared length, with each direction of k weighted by its splitting squared. Rashba's pattern makes up 100% of the spins' squared length, with the same weights."]}, "run_times": {"this_property": ["r²SCAN single point, 2 runs (12 atoms): 12 s (32 k-points) and 25 s (120 k-points) on 4 vCPUs (Intel Xeon).", "r²SCAN single point with band energies, 2 runs (12 atoms, 32 k-points): 20 s (bands at 19 k-points) and 33 s (bands at 54 k-points) on 4 vCPUs (Intel Xeon).", "r²SCAN+SOC single point with band energies (12 atoms, 32 k-points, with a search for the band edges over many further k-points): 67 s on 16 vCPUs (Intel Xeon).", "Together these used 24 vCPU-minutes."]}}